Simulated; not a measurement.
{"formula": "C6H18Cl2MnN18O4", "space_group": "P3", "property": "band gap", "method": {"name": "HSE06, without phonons or spin–orbit coupling", "program": "dft"}, "notes": ["The least direct gap is taken within one spin.", "Excitations within a partly filled d shell can absorb light far below this gap.", "The remaining notes are on the crystal's structure and ground state.", "r²SCAN+rVV10 can choose the wrong magnetic order, or give one to a crystal that really has none."], "caution": "The crystal's structure or ground state is in some doubt; see the notes after the results.", "structure": {"cell": {"a": 9.263, "c": 6.138}, "sites": [["Mn", "1a", 0, 0, -0.0084], ["C", "3d", 0.0637, 0.4103, 0.5997], ["C", "3d", 0.3277, 0.025, 0.9205], ["O", "1b", "1/3", "2/3", 0.8813], ["O", "3d", 0.1914, 0.6776, 0.1961], ["N", "3d", 0.0372, 0.2184, 0.8233], ["N", "3d", 0.0935, 0.2876, 0.6174], ["N", "3d", 0.2415, 0.1246, 0.2098], ["N", "3d", 0.3602, 0.0851, 0.1253], ["N", "3d", 0.4359, 0.0124, 0.7841], ["N", "3d", 0.4671, 0.3963, 0.8287], ["H", "3d", 0.0289, 0.6509, 0.8254], ["H", "3d", 0.0928, 0.4927, 0.4617], ["H", "3d", 0.2163, 0.0815, 0.3662], ["H", "3d", 0.2916, 0.251, 0.2118], ["H", "3d", 0.4811, 0.1616, 0.1714], ["H", "3d", 0.4806, 0.3314, 0.7032], ["Cl", "1b", "1/3", "2/3", 0.1171], ["Cl", "1c", "2/3", "1/3", 0.4234]], "relaxed_in": "r²SCAN+rVV10", "starting_structure": "a measured one from the Crystallography Open Database"}, "values": {"band_gap_eV": 5.07, "gap_type": "between opposite spins", "valence_top_at": "L", "conduction_bottom_at": "L", "least_direct_gap_eV": 5.28, "least_direct_gap_at": "Γ"}, "ground_state": {"method": "r²SCAN+rVV10", "program": "dft", "energy_above_hull_meV_per_atom": 440, "band_gap_eV": 3.11, "magnetic_order": "ferromagnetic", "kind_of_order_is_decided_in_this_method": false}, "notes_on_the_results": {"notes": ["The valence top is in the majority spin, and the conduction bottom in the other.", "The remaining notes are on the crystal's structure and ground state.", "Its volume ends 6% smaller than in the measured structure from which it began. The calculation leaves out thermal and zero-point expansion.", "The magnetic order is undecided, since the lowest states are too close to rank with confidence."], "on_the_method": {"known_error": "We have no test on such salts of divalent manganese, and in our tests on ten ionic halides without moments, to which it gave 4 to 6 eV, HSE06 was 1.1 to 2.6 eV narrower than the measured band gap."}}, "run_times": {"this_property": ["HSE06 single point with band energies (49 atoms, 12 k-points, bands at 5 k-points, spin-polarised): 77 s on 16 vCPUs (AMD EPYC)."]}}